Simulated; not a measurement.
{"material": "amorphous SiO₂/largely crystalline HfO₂ with an oxide layer of 75% Th and 25% Ge", "family": "dipole layers between amorphous silica and largely crystalline hafnia", "design": {"dopant": "Ge", "codopant": "Th", "share": 75}, "added_cations_1e14_per_cm2": {"Ge": 1.81, "Th": 5.44}, "method": "Learned potentials made this structure. NEP89 quenched the two films, and PET-MAD relaxed them, and then, with every mass set to 25 u, melted the middle of the stack at 5000 K, held it at 3200 K for 4.5 ps, cooled it to 1400 K in 9 ps and then to 100 K, and relaxed it. r²SCAN at 500 eV (PAW, Γ point, dipole correction) then relaxed it for up to 12 steps, towards 0.12 eV/Å. Atoms tagged 0 stayed where the potentials put them, and those tagged 2 moved as one body. The undoped stacks' and crystalline oxides' values were calculated beforehand in the DFT code, with the same PAW files. A threshold shift is the vacuum step of a blank, which is the same stack with a layer of HfO₂, less this stack's.", "check_against_measurements": "This method missed its check: for six elements, differences between mean shifts were 0.32 V off, where 0.25 was allowed and predicting no change gives 0.44. That supports a large change's direction, and not its size. The other quantities are unchecked. No measured shift was compared for Ge. No measured shift was compared for Th.", "limits": "There is no silicon channel, gate metal or fixed charge, and the layer was put at the interface by hand. The potentials have no explicit long-range electrostatics. PET-MAD's energies favour large dipoles more than r²SCAN's do, so it probably exaggerates differences between layers. The slab's free faces can set its gap. The melt's height is fixed by an assumed volume for each oxide, which the added thickness mostly repeats.", "note": "This is one small glass. Its step scatters from glass to glass by 0.6 to 1.2 V, depending on the layer, so only the mean of many is a prediction. A state's shares are as the DFT code divides it among the atoms, and another division would give other shares.", "zero_of_the_shifts": "The blank only adds HfO₂ to HfO₂, which should shift nothing, yet its vacuum step lies 0.26 ± 0.05 V from that of the stack with no layer, for an unknown cause. So the zero of these shifts is unsure by about that much, and those from the blank were mostly more negative than the measured ones.", "threshold_shift_of_all_cells_V": {"mean": -0.305, "standard_error": 0.062, "cells": 126, "mean_from_the_stack_with_no_layer": -0.036}, "r2SCAN": {"vacuum_step_hafnia_less_silica_eV": -1.509, "slab_gap_eV": 4.28, "highest_filled_state_shares": {"O": 0.95, "Si": 0.0, "Hf": 0.03, "Th": 0.02, "Ge": 0.0}, "lowest_empty_state_shares": {"O": 0.39, "Si": 0.0, "Hf": 0.6, "Th": 0.01, "Ge": 0.0}, "threshold_shift_V": -0.041, "largest_force_left_eV_per_angstrom": 0.702, "dopants": {"Ge": {"effective_coordination_number": 4.17, "oxygen_bond_angstrom": 1.767, "share_of_its_oxygens_on_Si": 0.67, "share_of_its_oxygens_on_Hf": 0.22}, "Th": {"effective_coordination_number": 5.6, "oxygen_bond_angstrom": 2.336, "share_of_its_oxygens_on_Si": 0.38, "share_of_its_oxygens_on_Hf": 0.55}}, "Si_O_Si_bridges": 39, "oxygens_on_one_Si": 18, "O_O_bonds": 0}, "structure_from_the_learned_potentials": {"cell_angstrom": [10.5, 10.5, 30.0], "elements": "O O Si O O O O O O O Si O O O Si Si O O Si Si O O Si Si O O Si O Si Si O Si Si Si Si Si O Si Si O Si O Si O O O O O Si O O O O O O Si O O O O O O O Si O O Si O O O O O Hf O O Hf O O O O O Hf Hf Hf O Hf O O O O Hf O O O Hf O O Hf Hf O O O O O O O Hf O O O Hf Hf Hf O O O O O O O O Hf O O O Hf Hf Hf O Hf O Hf O O Hf O O O O Hf Hf Hf O O Th O Th O O O O O O O O Th O Th Ge Th O O O Ge O O Th O", "tags": "010111010010110100001001011111000111000000000101000011110111110111111000211212212211112222212211112211211212211121122121221121121222211211221221111111111111111111111111", "positions_angstrom": [[8.918, 8.432, 8.65], [3.317, 0.27, 12.677], [9.775, 1.052, 7.416], [5.73, 2.242, 11.425], [9.878, 8.474, 11.27], [8.1, 1.591, 10.642], [4.837, 8.443, 8.248], [0.479, 9.87, 13.362], [6.283, 1.078, 8.864], [0.777, 1.049, 6.829], [6.397, 8.898, 11.876], [5.702, 6.305, 5.819], [0.121, 2.157, 11.412], [4.798, 6.636, 10.244], [7.134, 6.383, 6.692], [6.7, 4.586, 15.981], [3.78, 4.45, 5.564], [2.109, 9.531, 5.704], [1.842, 8.138, 6.545], [5.511, 2.351, 8.218], [7.291, 8.085, 10.799], [2.535, 3.349, 7.518], [4.111, 5.93, 6.215], [8.238, 4.963, 10.498], [6.579, 3.515, 7.995], [6.993, 3.54, 14.698], [0.583, 1.208, 10.144], [4.261, 4.563, 11.885], [8.257, 2.503, 14.808], [8.801, 7.901, 10.195], [4.159, 5.885, 7.839], [8.142, 3.76, 7.717], [2.794, 3.078, 9.087], [1.665, 5.925, 13.93], [2.653, 4.244, 11.717], [0.692, 9.174, 11.913], [8.94, 2.442, 7.116], [2.239, 0.499, 6.402], [9.228, 8.556, 7.059], [8.087, 7.658, 6.29], [5.133, 6.892, 8.682], [8.111, 5.044, 6.692], [3.501, 2.99, 6.253], [4.367, 2.756, 9.287], [4.866, 2.257, 6.744], [8.792, 4.228, 11.848], [2.849, 6.98, 5.896], [2.522, 2.848, 12.523], [3.508, 9.333, 8.577], [3.264, 0.193, 7.683], [6.653, 6.576, 8.234], [2.259, 8.384, 8.114], [9.032, 6.321, 10.269], [3.199, 6.166, 14.472], [1.715, 5.336, 12.414], [3.431, 9.469, 11.709], [0.204, 7.961, 6.602], [2.354, 4.241, 10.12], [6.276, 10.31, 11.178], [5.854, 6.348, 12.768], [4.778, 8.623, 12.204], [1.122, 4.862, 15.05], [8.663, 4.085, 9.228], [6.542, 1.218, 10.498], [3.598, 9.761, 10.122], [6.644, 4.967, 10.652], [5.395, 5.65, 11.414], [1.897, 1.812, 9.491], [2.169, 8.448, 11.92], [9.102, 10.183, 6.807], [2.8, 1.732, 5.471], [9.939, 0.973, 9.036], [10.41, 7.952, 24.102], [5.214, 0.204, 20.778], [7.309, 8.732, 19.22], [6.909, 2.704, 24.105], [1.692, 10.311, 20.915], [1.662, 3.997, 24.476], [3.41, 1.229, 22.715], [6.607, 8.923, 15.949], [10.408, 9.203, 22.519], [3.41, 2.703, 24.103], [10.372, 9.608, 20.322], [1.196, 6.413, 19.3], [5.234, 4.196, 16.481], [9.24, 0.266, 17.102], [8.66, 1.558, 24.529], [3.41, 6.48, 22.717], [6.911, 6.479, 22.716], [8.658, 9.247, 24.477], [8.66, 5.366, 23.004], [8.656, 0.018, 20.922], [10.41, 6.481, 22.713], [1.658, 1.556, 24.527], [1.665, 1.595, 18.024], [7.716, 0.772, 18.281], [7.877, 1.238, 15.739], [10.226, 3.778, 20.39], [3.41, 7.953, 24.104], [5.159, 1.557, 24.528], [9.005, 9.759, 14.992], [4.258, 7.574, 16.659], [10.409, 1.23, 22.716], [3.39, 2.651, 18.123], [7.051, 8.821, 13.357], [5.16, 6.807, 24.529], [6.584, 7.658, 20.612], [6.909, 9.202, 22.52], [10.409, 3.954, 22.522], [10.248, 7.734, 19.84], [7.076, 1.09, 20.041], [10.424, 8.323, 15.263], [6.911, 7.952, 24.104], [6.953, 6.143, 19.273], [5.233, 5.17, 20.954], [5.155, 3.997, 24.477], [8.656, 3.999, 24.479], [2.375, 8.062, 19.388], [6.91, 1.23, 22.717], [9.599, 3.215, 15.3], [8.662, 6.806, 24.529], [5.16, 0.116, 23.004], [3.064, 5.27, 18.808], [0.497, 1.037, 16.291], [3.409, 3.953, 22.519], [2.668, 8.414, 17.361], [6.995, 4.358, 20.339], [1.658, 0.117, 23.001], [5.848, 2.761, 19.869], [5.159, 5.367, 23.004], [5.159, 9.247, 24.477], [8.658, 0.118, 23.004], [6.909, 3.952, 22.521], [8.742, 5.212, 20.983], [3.521, 9.584, 20.266], [1.658, 9.247, 24.475], [0.038, 0.363, 18.727], [1.453, 5.109, 20.868], [3.41, 9.201, 22.519], [10.41, 2.703, 24.105], [10.099, 4.724, 16.571], [1.659, 5.367, 23.004], [1.658, 6.806, 24.529], [1.277, 2.562, 19.815], [5.107, 7.493, 14.558], [2.985, 10.314, 18.347], [1.199, 1.432, 14.149], [1.132, 3.415, 17.159], [1.516, 6.649, 17.273], [4.775, 8.029, 20.381], [0.662, 7.17, 13.847], [6.003, 0.598, 14.118], [9.514, 6.606, 16.021], [7.981, 4.588, 16.99], [8.701, 1.838, 13.372], [7.715, 7.388, 17.428], [8.45, 2.748, 20.228], [3.546, 3.611, 20.138], [8.96, 2.517, 11.791], [4.668, 2.102, 13.336], [6.622, 6.167, 15.552], [9.478, 8.821, 17.253], [0.992, 10.336, 10.822], [7.268, 10.063, 14.758], [3.015, 2.015, 15.008], [1.635, 9.092, 15.839], [3.036, 4.604, 16.67], [10.241, 4.969, 18.701]]}, "structure_after_r2SCAN": {"cell_angstrom": [10.5, 10.5, 30.0], "elements": "O O Si O O O O O O O Si O O O Si Si O O Si Si O O Si Si O O Si O Si Si O Si Si Si Si Si O Si Si O Si O Si O O O O O Si O O O O O O Si O O O O O O O Si O O Si O O O O O Hf O O Hf O O O O O Hf Hf Hf O Hf O O O O Hf O O O Hf O O Hf Hf O O O O O O O Hf O O O Hf Hf Hf O O O O O O O O Hf O O O Hf Hf Hf O Hf O Hf O O Hf O O O O Hf Hf Hf O O Th O Th O O O O O O O O Th O Th Ge Th O O O Ge O O Th O", "tags": "010111010010110100001001011111000111000000000101000011110111110111111000211212212211112222212211112211211212211121122121221121121222211211221221111111111111111111111111", "positions_angstrom": [[8.918, 8.432, 8.65], [3.323, 0.219, 12.789], [9.775, 1.052, 7.416], [5.496, 1.685, 11.469], [10.006, 8.366, 11.22], [7.885, 2.106, 10.518], [4.837, 8.443, 8.248], [0.508, 9.956, 13.058], [6.283, 1.078, 8.864], [0.777, 1.049, 6.829], [6.69, 8.919, 11.786], [5.702, 6.305, 5.819], [0.119, 1.799, 11.479], [4.878, 6.583, 10.245], [7.134, 6.383, 6.692], [6.643, 4.506, 15.723], [3.78, 4.45, 5.564], [2.109, 9.531, 5.704], [1.842, 8.138, 6.545], [5.511, 2.351, 8.218], [7.4, 7.868, 10.799], [2.535, 3.349, 7.518], [4.111, 5.93, 6.215], [8.424, 4.942, 10.542], [6.579, 3.515, 7.995], [7.072, 3.642, 14.343], [0.637, 1.076, 10.101], [4.433, 4.495, 11.868], [8.262, 2.532, 14.575], [8.907, 7.82, 10.163], [4.159, 5.885, 7.839], [8.142, 3.76, 7.717], [2.794, 3.078, 9.087], [1.836, 6.037, 13.914], [2.796, 4.246, 11.73], [0.843, 9.11, 11.738], [8.94, 2.442, 7.116], [2.239, 0.499, 6.402], [9.228, 8.556, 7.059], [8.087, 7.658, 6.29], [5.133, 6.892, 8.682], [8.111, 5.044, 6.692], [3.501, 2.99, 6.253], [4.367, 2.756, 9.287], [4.866, 2.257, 6.744], [9.172, 4.187, 11.793], [2.849, 6.98, 5.896], [2.624, 2.869, 12.543], [3.508, 9.333, 8.577], [3.264, 0.193, 7.683], [6.653, 6.576, 8.234], [2.259, 8.384, 8.114], [9.228, 6.263, 10.176], [3.346, 6.163, 14.554], [1.946, 5.434, 12.414], [3.582, 9.55, 11.686], [0.204, 7.961, 6.602], [2.413, 4.248, 10.144], [7.113, 10.25, 11.032], [5.818, 6.475, 12.778], [5.053, 8.873, 12.058], [1.157, 4.986, 14.982], [8.663, 4.085, 9.228], [6.611, 1.141, 10.479], [3.708, 9.85, 10.094], [6.854, 4.983, 10.876], [5.512, 5.663, 11.448], [1.888, 1.832, 9.499], [2.365, 8.456, 11.863], [9.102, 10.183, 6.807], [2.8, 1.732, 5.471], [9.939, 0.973, 9.036], [10.162, 8.293, 23.98], [4.954, 0.548, 20.668], [7.555, 8.552, 19.299], [6.662, 3.046, 23.982], [1.436, 10.534, 20.783], [1.415, 4.339, 24.354], [3.162, 1.57, 22.593], [6.923, 8.851, 15.886], [10.16, 9.545, 22.396], [3.162, 3.044, 23.98], [10.084, 9.834, 20.284], [1.177, 6.784, 18.896], [5.227, 3.822, 16.019], [9.02, 0.355, 17.067], [8.412, 1.9, 24.407], [3.162, 6.821, 22.595], [6.663, 6.82, 22.594], [8.41, 9.589, 24.354], [8.412, 5.708, 22.882], [8.368, 0.36, 20.833], [10.163, 6.823, 22.591], [1.411, 1.898, 24.405], [1.333, 1.793, 18.115], [7.424, 0.815, 18.235], [7.835, 1.379, 15.627], [9.997, 4.282, 20.198], [3.162, 8.294, 23.982], [4.912, 1.898, 24.406], [9.181, 9.919, 14.938], [4.225, 8.301, 16.385], [10.161, 1.572, 22.594], [3.159, 2.82, 18.166], [7.318, 8.803, 13.277], [4.912, 7.148, 24.406], [6.393, 7.577, 20.459], [6.661, 9.544, 22.398], [10.161, 4.295, 22.4], [10.372, 7.996, 19.738], [6.813, 1.37, 19.934], [10.541, 8.336, 15.388], [6.663, 8.293, 23.981], [6.591, 6.111, 18.925], [5.042, 5.603, 20.832], [4.908, 4.339, 24.355], [8.408, 4.34, 24.356], [2.527, 8.271, 19.104], [6.662, 1.571, 22.594], [9.684, 3.194, 14.876], [8.414, 7.148, 24.407], [4.912, 0.458, 22.881], [2.817, 5.475, 18.321], [0.245, 1.23, 16.415], [3.162, 4.294, 22.396], [2.634, 8.996, 17.13], [6.756, 4.544, 20.204], [1.411, 0.458, 22.879], [5.546, 3.054, 19.76], [4.912, 5.708, 22.882], [4.911, 9.588, 24.355], [8.41, 0.459, 22.881], [6.662, 4.293, 22.398], [8.429, 5.643, 20.827], [3.331, 9.83, 20.189], [1.41, 9.589, 24.352], [-0.29, 0.626, 18.753], [1.28, 5.524, 20.643], [3.162, 9.543, 22.397], [10.162, 3.044, 23.982], [10.003, 4.681, 16.26], [1.411, 5.709, 22.882], [1.411, 7.148, 24.406], [0.984, 2.958, 19.795], [5.187, 7.684, 14.516], [2.731, 10.701, 18.318], [1.145, 1.212, 14.248], [0.947, 3.562, 17.088], [1.249, 7.487, 16.91], [4.752, 8.425, 20.296], [0.929, 7.355, 13.901], [5.907, 0.33, 14.195], [9.444, 6.61, 15.818], [7.963, 4.381, 16.678], [8.493, 1.711, 13.189], [7.858, 7.314, 17.404], [8.255, 3.113, 20.026], [3.239, 4.056, 19.998], [9.036, 2.466, 11.723], [4.664, 2.058, 13.45], [6.394, 6.108, 15.652], [9.475, 8.927, 17.21], [1.128, 10.117, 10.488], [7.409, 10.043, 14.636], [2.928, 2.229, 15.11], [1.6, 9.723, 15.563], [3.036, 4.24, 16.34], [10.058, 5.381, 18.427]]}, "run_times": ["melt and quench of 2 cells with the learned potential PET-MAD, 64 runs (168 atoms): 3,576 to 6,918 s each on 4 vCPUs (AMD EPYC, Intel Xeon).", "r²SCAN relaxation, 127 runs (168 atoms): 183 to 1,219 s each on 16 vCPUs (AMD EPYC, Intel Xeon).", "HSE06 single point, 4 runs (168 atoms): 518 to 1,259 s each on 16 vCPUs (AMD EPYC, Intel Xeon)."]}